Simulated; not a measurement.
{"film": "amorphous Ga₂O₃", "defect": "one added H", "method": "Plane-wave PAW DFT in VASP 6.6.1, with the potentials In_d, Ga_d_GW, Zn, O and H, at 450 eV, in a periodic amorphous cell of about 72 metal atoms, made self-consistent at the one k-point (¼, ¼, ¼). Each run begins with a rough one in PBEsol, which in a charged cell gives a BRMIX warning, as it starts from neutral atoms. Every run is a single point at a structure that r²SCAN relaxed in our DFT code, in a cell that a learned potential had quenched. A defect's structure is a minimum from a search about one site. It needn't be the lowest there, nor its charge the stable one. The cell has one defect for about 100 O, and a uniform background cancels any charge. Its O are matched to the perfect film's by the least movement, which also names any vacant site, and a distance from the defect is from the nearest of that site and its H. r²SCAN and LAK are meta-GGAs, and HSE06 is a screened hybrid. A shift is a core electron's binding energy, as XPS sees it, less its element's mean in the perfect cell. An initial-state shift has no hole, and is that of the depth of r²SCAN's 1s level, for the metals too. A shift with the hole comes from the cost in total energy of taking an electron from one atom's O 1s, In 3d, Ga 2p or Zn 2p shell and out of the cell, while the valence electrons relax, without spin, and the atoms and the other core electrons are held. That cost less the 1s level's depth is set against its mean over eight O, or two atoms of that metal, drawn at random from the perfect cell, and the difference is added to the initial-state shift. A defect's cell is aligned with the perfect one on the levels of the half of the atoms that lie furthest from the defect. The atoms described are any hydroxyl's O, the nearest metal to any H on metal and, where electrons are trapped, the nearby metal or pair of metals whose spheres gain most s electrons in r²SCAN. Beside an H, those must also match the metals that hold the electrons in our DFT code. If that leaves no O or no metal, the most changed one is added, which is that within 4 Å whose 1s level the defect moves most, up or down. In, Ga and Zn count as bonded to O within 2.65, 2.35 and 2.5 Å, and to H within 2.45, 2.2 and 2.25, and H to O within 1.3.", "film's_making": "The film is modelled by 8 cubic, periodic and stoichiometric cells of 180 atoms, with no surface and no hydrogen of their own. A learned potential cooled each from a melt, at 10 K/ps from 1,900 to 700 K, at no pressure. r²SCAN relaxed the cells to zero pressure, though a cube keeps a shear stress of about 1 GPa, and aged them: it put a vacancy (neutral, and +2) or a proton at each O, or a hydride beside each metal atom, relaxed, undid that and relaxed again, and kept any form that was over 0.04 eV lower with no O–O or metal–metal bond. A wider search can still find lower ones. A sputtered or ALD film isn't made so, and its structure may differ.", "known_errors": "An initial-state shift can have the wrong sign beside a defect: in our first 450 or so defects, r²SCAN's hole added 0.4 to 1.0 eV at a hydroxyl, and took 0.3 to 1.0 eV from a metal with trapped electrons, 0.2 ± 0.1 from a hydride's metal and 0.1 ± 0.2 from an O beside a vacancy. Beside a charged defect that was alone, with no free carriers, the shifts would be roughly 0.2 eV higher for each positive charge and lower for each negative one, which can be 100% of them, and that isn't added. The few drawn atoms leave the zero of the shifts with a hole unsure by about 0.04 eV, or 8% of a shift of 0.5 eV. In five defects' cells, a cutoff of 600 eV or four k-points moved r²SCAN's shifts by at most 0.01 eV, or 2% of their mean size. Between gases, such shifts were within about 5% of those of PySCF with all electrons, though each metal had only two or three gases. No larger cell was tried, and no second code has repeated a film.", "lab_check": "Against hydroxyls' measured O 1s shifts in eight crystalline hydroxides and oxyhydroxides, r²SCAN's were 14% (0.16 eV) off on average, mostly too small, which passes our bar of 25%. LAK's and HSE06's were 12% off. In amorphous InGaZnO₄, ZnGa₂O₄ and ZnAl₂O₄, seven separations of O 1s from a metal's line, less the same in that metal's own oxide, were 92% (0.23 eV) off in r²SCAN, which misses that bar, though the sources themselves scatter by 0.1 to 0.3 eV. The shifts of metal–metal bonds in GaSe and InSe had the right sign and were 33% too small, but are too few for a test. No shift at a vacancy or a hydride was checked.", "series": "XPS shifts: added H atoms in amorphous Ga₂O₃", "cell": {"name": "cell 8, site 129", "atoms_with_no_defect": "Ga72 O108", "side_Å": 12.96, "film's_density_g/cm³": 5.26}, "charge": "+1", "hydrogen_is": "a hydroxyl", "atoms_within_4_Å_of_the_defect_or_described_below,_by_their_numbers_in_this_cell,_xyz_in_Å": "H 180: 0.00 0.00 0.00; O 128: -0.08 0.44 -0.87; O 139: 1.67 -0.19 0.96; Ga 28: 1.85 1.15 -0.85; Ga 38: -1.88 1.07 -1.01; Ga 21: 1.87 -1.88 0.30; O 138: -0.29 1.29 2.33; Ga 51: 0.49 -1.22 -2.37; O 103: 0.66 -2.47 -1.01; O 119: 2.18 -0.51 -1.71; O 129: -2.85 -0.31 -0.32; O 112: -1.49 2.60 0.00; Ga 63: 1.29 0.37 2.69; Ga 31: -0.07 2.74 1.24; O 179: 1.44 2.67 0.27; O 135: -1.40 -1.16 2.56; O 141: -1.38 -1.11 -2.61; O 79: -2.03 -2.65 0.08; Ga 32: -2.76 -1.33 1.33; Ga 50: -0.44 -3.53 0.04; O 91: 0.91 -3.18 1.34; Ga 16: -2.74 -1.84 -1.51; O 105: 1.49 2.44 -2.25; Ga 3: -1.99 0.88 3.10; O 73: -2.33 1.43 -2.75; O 144: 0.44 0.27 -3.96", "atoms": [{"line": "O 1s of atom 128", "is": "a hydroxyl's O", "neighbours_(and_how_many_O_each_metal_has)": "Ga at 1.91 Å (4 O), Ga at 2.05 Å (6 O), Ga at 2.30 Å (6 O); H at 0.976 Å", "from_the_defect_Å": 0.98, "in_the_perfect_film": "Ga at 1.82 Å (4 O), Ga at 1.90 Å (6 O), Ga at 1.96 Å (6 O)", "moved_from_there_Å": 0.29, "initial-state_shift_in_r²SCAN_eV": 1.14, "of_which_the_change_from_the_perfect_film_eV": 1.76, "shift_with_the_hole_eV": {"r²SCAN": 1.72, "LAK": 1.86, "HSE06": 1.74}}, {"line": "Ga 2p of atom 38", "is": "the most changed metal within 4 Å", "neighbours": "O at 1.83, 1.84, 1.88 and 1.91 Å; nearest metal Ga at 3.06 Å", "from_the_defect_Å": 2.39, "in_the_perfect_film": "O at 1.82, 1.85, 1.87 and 1.89 Å; nearest metal Ga at 3.05 Å", "moved_from_there_Å": 0.22, "initial-state_shift_in_r²SCAN_eV": 0.55, "of_which_the_change_from_the_perfect_film_eV": 0.56, "shift_with_the_hole_eV": {"r²SCAN": 0.56, "LAK": 0.59, "HSE06": 0.58}}], "other_atoms_within_4_Å": {"columns": "the atom (and its neighbours), its distance from the defect in Å, its initial-state shift in r²SCAN, and the change in that from the perfect film, in eV", "rows": ["O 139 (Ga3) 1.94 0.15 0.23", "Ga 28 (6 O) 2.33 0.24 0.48", "Ga 21 (4 O, was 5 O) 2.67 0.17 0.20", "O 138 (Ga3) 2.68 0.28 0.09", "Ga 51 (6 O) 2.71 0.10 0.45", "O 103 (Ga3) 2.75 -0.01 0.29", "O 119 (Ga3, was Ga4) 2.82 0.20 0.32", "O 129 (Ga3) 2.88 0.01 0.20", "O 112 (Ga3) 3.00 0.77 0.11", "Ga 63 (4 O) 3.00 -0.03 0.09", "Ga 31 (4 O) 3.01 0.17 0.10", "O 179 (Ga3) 3.04 0.05 0.16", "O 135 (Ga3) 3.14 -0.11 0.05", "O 141 (Ga3) 3.16 0.04 0.29", "O 79 (Ga3) 3.34 -0.17 0.10", "Ga 32 (5 O) 3.34 -0.14 0.07", "Ga 50 (4 O) 3.56 0.10 0.17", "O 91 (Ga3) 3.57 0.66 0.21", "Ga 16 (5 O) 3.63 0.02 0.14", "O 105 (Ga3) 3.63 0.27 0.26", "Ga 3 (5 O) 3.79 0.20 0.05", "O 73 (Ga3) 3.88 0.65 0.26", "O 144 (Ga4) 3.99 0.89 0.17"]}, "initial-state_shifts_in_r²SCAN_of_the_cell's_107_O_other_than_a_hydroxyl's": {"mean_change_from_the_perfect_film_of_the_14_within_4_Å_eV": 0.2, "greatest_eV": {"here": 0.89, "at_the_same_sites_in_the_perfect_film": 0.71}, "number_over_+0.8_eV": {"here": 1, "at_the_same_sites_in_the_perfect_film": 0}}, "rough_addition_to_the_shifts_beside_the_defect_if_it_were_alone,_with_no_background_or_free_carriers,_as_a_point_charge_in_the_film's_calculated_static_permittivity_eV": 0.23, "mean_seconds_for_one_hole_on_16_vCPUs,_with_the_last_two_starting_from_r²SCAN's_orbitals": {"the start in PBEsol": 256, "r²SCAN": 346, "LAK": 366, "HSE06": 2444}, "run_times": ["r²SCAN ground state, with core levels and field gradients, in VASP, 2 runs (180 to 181 atoms): 736 to 796 s each on 16 vCPUs (AMD EPYC).", "single points with a core hole in r²SCAN, then LAK, then HSE06, in VASP, 2 runs (181 atoms): 2,260 to 4,567 s each on 16 vCPUs (AMD EPYC, Intel Xeon).", "LAK ground state, with core levels and field gradients, in VASP (181 atoms): 866 s on 16 vCPUs (AMD EPYC).", "HSE06 ground state, with core levels and field gradients, in VASP (181 atoms): 2,124 s on 16 vCPUs (AMD EPYC)."]}